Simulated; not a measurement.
{"material": "Ni₂In with Pt on 2 of 16 Ni sites", "family": "alloyed compounds of solder joints and wire bonds", "design": {"compound": "Ni2In", "pad_additive": "Pt", "pad_percent": 10, "solder_additive": "none", "solder_percent": 20}, "formula": "Ni7PtIn4", "started_from": "a measured structure of the plain compound (source paper unknown; Crystallography Open Database 7063465)", "space_group_of_that_start": "P6_3/mmc", "method": "r²SCAN, at 0 K, with the cell and atoms relaxed and without spin–orbit coupling", "check_against_measurements": {"summary": "For plain compounds the change of volume passed its check against diffraction, where differences between two missed by 1.6 percentage points (root mean square, 106 crystals), or 2.1 for those of Fe and Co (19). So did an additive's effect on it in alloys without Fe or Co, missing by 0.8 in 10 series. The heat was compared with calorimetry on 52 crystals, and on 11 additions, whose effects it missed by 3.7 kJ for each mole of atoms, against a bar of 2.5, and the energy above rivals is unchecked.", "properties": {"change of volume": {"bar": "missed, with an error in an additive's effect of 1.01 percentage points in alloys with Fe or Co, the only ones that missed, against a bar of 1 and 1.7 for predicting no change", "least_change_taken_as_resolved": "2.2 percentage points"}, "heat of reaction": {"bar": "missed, with an error in a change of 11 kJ for each mole of atoms, against a bar of 8 and 27 for predicting no change", "least_change_taken_as_resolved": "11.1 kJ/mol of atoms"}}}, "warnings": "The compound is in the lowest of the ordered structures that were tried, which isn't always the one that is known, and it may form only when hot or under pressure. Most measured compounds of Cu, Ni, Fe and Co give out more heat than is calculated, so a positive heat needn't mean that one doesn't form. The rivals are the elements and a list of binary compounds, calculated in the same way, with no solid solutions or ternary compounds. Phonons aren't tested.", "volume_change_on_forming_from_the_solid_elements_percent": -13.75, "heat_of_formation_kJ_per_mole_of_atoms": -9.88, "energy_above_its_rivals_kJ_per_mole_of_atoms": 11.94, "rivals_lowest_mixture_by_shares_of_the_atoms": {"Ni": 0.417, "NiIn": 0.333, "PtIn2": 0.25}, "largest_move_of_an_atom_on_relaxing_angstrom": 0.52, "largest_strain_of_the_cells_shape_percent": 8.0, "passes_the_test_of_stability": true, "test_of_stability": "On relaxing, no atom moves by over 0.6 Å and the cell's shape strains by at most 12%. The crystal also lies at most 5 kJ for each mole of atoms above its rivals, or, if the compound without additives already lies above its own rivals, at most 5 kJ more than that.", "volume_cubic_angstrom_per_atom": 13.944, "density_g_per_cm3": 10.571, "structure_before_relaxing": {"cell_angstrom": [[6.8226, 0.0, 0.0], [-1.355, 6.6867, 0.0], [-2.7338, -3.3434, 7.4803]], "symbols": ["Ni", "Ni", "Ni", "Ni", "In", "In", "Ni", "Ni", "Ni", "Ni", "In", "In", "Ni", "Ni", "Ni", "Ni", "In", "In", "Ni", "Pt", "Ni", "Pt", "In", "In"], "fractional_positions": [[0.0, 0.0, 0.0], [0.25, 0.75, 0.0], [0.29167, 0.04167, 0.33333], [0.70833, 0.95833, 0.16667], [0.54167, 0.79167, 0.33333], [0.45833, 0.20833, 0.16667], [0.0, 0.0, 0.5], [0.25, 0.75, 0.5], [0.29167, 0.04167, 0.83333], [0.70833, 0.95833, 0.66667], [0.54167, 0.79167, 0.83333], [0.45833, 0.20833, 0.66667], [0.5, 0.5, 0.0], [0.75, 0.25, 0.0], [0.79167, 0.54167, 0.33333], [0.20833, 0.45833, 0.16667], [0.04167, 0.29167, 0.33333], [0.95833, 0.70833, 0.16667], [0.5, 0.5, 0.5], [0.75, 0.25, 0.5], [0.79167, 0.54167, 0.83333], [0.20833, 0.45833, 0.66667], [0.04167, 0.29167, 0.83333], [0.95833, 0.70833, 0.66667]]}, "structure_after_relaxing": {"cell_angstrom": [[6.9499, 0.2335, -0.2414], [-1.1445, 6.8228, 0.229], [-3.1702, -3.3272, 7.0395]], "symbols": ["Ni", "Ni", "Ni", "Ni", "In", "In", "Ni", "Ni", "Ni", "Ni", "In", "In", "Ni", "Ni", "Ni", "Ni", "In", "In", "Ni", "Pt", "Ni", "Pt", "In", "In"], "fractional_positions": [[0.03931, 0.03302, 0.00183], [0.23196, 0.73657, 0.00303], [0.35091, 0.03675, 0.32265], [0.63282, 0.95301, 0.16688], [0.5324, 0.73374, 0.32971], [0.46526, 0.2647, 0.16179], [-0.03348, -0.04007, 0.49923], [0.27119, 0.77278, 0.49766], [0.2869, -0.03338, 0.82709], [0.71018, 1.02864, 0.67294], [0.60983, 0.81137, 0.84009], [0.40328, 0.19886, 0.66847], [0.53977, 0.53657, 0.00389], [0.73861, 0.24214, 0.00078], [0.86532, 0.54067, 0.33265], [0.14274, 0.46029, 0.17475], [0.02872, 0.22216, 0.31854], [0.96568, 0.7604, 0.1699], [0.46202, 0.46806, 0.49571], [0.76137, 0.2639, 0.49805], [0.78679, 0.47053, 0.83183], [0.21563, 0.53389, 0.67126], [0.09681, 0.29379, 0.83924], [0.89602, 0.71161, 0.67183]]}, "additives_sites": "One ordered arrangement, the lowest that the learned potential PET-MAD found on relaxing candidates. It also gave the starting volume.", "unused_percentage": "Where the design's additive is \"none\", nothing is added, and the percentage beside it has no effect.", "run_times": ["search of arrangements with the learned potential PET-MAD (24 atoms): 45 s on 16 vCPUs (AMD EPYC).", "r²SCAN relaxation of the cell (24 atoms): 5,983 s on 16 vCPUs (Intel Xeon).", "r²SCAN relaxation of the cell (24 atoms): 2,329 s on 60 vCPUs (AMD EPYC).", "r²SCAN bands in the DFT code (24 atoms): 138 s on 60 vCPUs (AMD EPYC)."]}